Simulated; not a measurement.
{"formula": "HfZn2Al", "space_group": "P4/mmm", "property": "relaxed structure and formation energy", "method": {"name": "r²SCAN", "program": "dft", "known_error": "On alloys and other crystals with few anions or none in our tests, it missed measured formation enthalpies by 0.05 eV per atom and volumes by 1.5% on average. Its competing phases and elements may have used one too. Put on one zero, their energies agreed within 0.13 meV per atom in nine of ten, but about one magnetic run in fifty ended in another state."}, "notes": ["A learned potential took the relaxation's first steps, and DFT finished it. No distortion of lower symmetry was looked for, except any that an order of spins or orbitals brings, so the crystal may be unstable against one.", "The values with spin–orbit coupling rest on a further run, with no atom moved. All the others leave it out.", "The hull is built from a list of measured and predicted phases of these elements, in the same method. Most of those were relaxed by a learned potential and then loosely by DFT, which in a few left the potential's cell as it was.", "In our tests the cohesive energies of 22 transition metals missed by 0.4 eV per atom on average, and a compound carries its elements' errors in proportion.", "The states at the Fermi level are averaged over about 0.1 eV.", "The formation energy is relative to hcp Hf, hcp Zn and fcc Al.", "Our list of phases has no other structure of this formula, so none was compared."], "values": {"formation_energy_eV_per_atom": -0.358, "energy_above_hull_meV_per_atom": 0, "cohesive_energy_eV_per_atom": 3.58, "band_gap_eV": 0.0, "states_at_fermi_level_per_eV_per_atom": 0.27, "unenhanced_sommerfeld_coefficient_mJ_per_K2_per_mol_of_atoms": 0.64, "density_g_per_cm3": 8.66, "volume_Å3_per_atom": 16.11, "magnetic_order": "none", "formation_energy_with_spin_orbit_eV_per_atom": -0.357, "band_gap_with_spin_orbit_eV": 0.0, "states_at_fermi_level_with_spin_orbit_per_eV_per_atom": 0.27, "dimensions_of_bonding": 3, "is_polar": false, "nearest_neighbours_Å": {"Hf–Al": 2.83, "Zn–Zn": 2.83}, "neighbours": {"Hf": "4 Al at 2.83 Å and 8 Zn at 2.84 Å [cuboctahedron]", "Zn": "4 Zn at 2.83 Å, 4 Hf at 2.84 Å and 4 Al at 2.84 Å [cuboctahedron]", "Al": "4 Hf at 2.83 Å and 8 Zn at 2.84 Å [cuboctahedron]"}, "shortest_distances_of_other_pairs_Å": {"Hf–Hf": 4.0, "Al–Al": 4.0}, "lowest_mixture_of_other_formulas": [{"formula": "Hf2Zn3Al3", "space_group": "Pmmm", "share_of_atoms": 0.522, "formation_energy_eV_per_atom": -0.4, "structure_is_from": "OQMD"}, {"formula": "Hf6Zn23", "space_group": "Fm-3m", "share_of_atoms": 0.315, "formation_energy_eV_per_atom": -0.219, "structure_is_from": "Alexandria"}, {"formula": "HfZnAl", "space_group": "Imma", "share_of_atoms": 0.163, "formation_energy_eV_per_atom": -0.435, "structure_is_from": "the Materials Project"}], "energy_above_that_mixture_meV_per_atom": -10}, "structure": {"cell": {"a": 3.996, "c": 4.037}, "sites": [["Hf", "1a", 0, 0, 0], ["Zn", "2e", 0, 0.5, 0.5], ["Al", "1c", 0.5, 0.5, 0]], "relaxed_in": "r²SCAN", "before_relaxation": {"source": "a calculated one, made by putting other elements into a structure from the Materials Project or the Crystallography Open Database and relaxing it with the learned potential PET-OMat", "space_group": "P4/mmm", "cell": {"a": 4.035, "c": 4.073}, "sites": [["Hf", "1a", 0, 0, 0], ["Zn", "2e", 0, 0.5, 0.5], ["Al", "1c", 0.5, 0.5, 0]]}}, "notes_on_the_results": {"notes": ["The relaxed crystal is itself among the listed phases, one built by analogy with a form of HfZn₂Ga.", "No lower state came from starting with parallel spins."]}, "run_times": {"relaxation_and_ground_state": ["The learned potential PET-MAD, first guess at the structure, which DFT may not use (4 atoms): 11 s on 4 vCPUs (Intel Xeon).", "r²SCAN single point, 4 runs (4 atoms): from 4 s to 6 s (both of those: 490 k-points, spin-polarised, light settings) on 4 vCPUs (AMD EPYC), summing to 21 s.", "r²SCAN relaxation (4 atoms, 588 k-points, 5 steps): 9 s on 4 vCPUs (AMD EPYC).", "r²SCAN relaxation (4 atoms, 3,168 k-points, 5 steps): 11 s on 16 vCPUs (AMD EPYC).", "r²SCAN single point with band energies (4 atoms, 686 k-points, bands at 292 k-points): 14 s on 4 vCPUs (AMD EPYC).", "r²SCAN single point with density of states (4 atoms, 2,000 k-points): 15 s on 4 vCPUs (AMD EPYC).", "r²SCAN+SOC single point with density of states (4 atoms, 2,000 k-points): 19 s on 16 vCPUs (AMD EPYC).", "Together these used 13 vCPU-minutes."]}}